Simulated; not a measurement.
{"formula": "Ba3B10O17Br2", "space_group": "C2/c", "property": "orbital make-up of the electronic states", "method": {"name": "r²SCAN, with Löwdin's projections of the states", "program": "our DFT code", "known_error": "In our tests on 61 crystals, our DFT code and VASP agreed within 0.05 eV on a centre and 1 point on a share nine times in ten, but another choice of orbitals often changes a share by 10 to 60% of itself, and typically moves a centre by 0.1 eV, or by 0.3 for an early metal's d and 0.7 for a metal's p."}, "notes": ["Our DFT code projects the states on free atoms' orbitals, made orthogonal by Löwdin's method, and our own script averages over energy, so counts and shares are approximate.", "A shell's centre is the mean energy of the middle 80% of its filled states, over all its element's atoms, and its marks are the means around their 10% and 90% points. Its count includes its share of the bonds, so a formally empty shell has one too.", "What a shell has below the lowest energy that is counted, as in the 2s bands of N, O and F, is left out, so its count can be short.", "Energies are from the valence-band top, and states are counted down to −12 eV, or −17 for Ba 5p. A shell may have gaps between its marks, so its centre is a mean and needn't be a level. Weight in a distant band can pull a mark far out, and the centre too.", "The shares of the highest filled and the lowest empty state are means over any states that are degenerate with them. Those within 0.3 eV can differ, since a flatter band nearby can outweigh that state.", "The empty d shell of Ba is projected on for the shares, and not for the counts.", "The d shell of Ba is wide enough to take in part of the neighbours' states, so its weight in the filled states can be too high.", "These states are calculated without spin–orbit coupling, which would split Ba 5p and Br 4p.", "The remaining notes are on the crystal's structure and ground state.", "The gap in r²SCAN is typically 20 to 30% too narrow, by our tests."], "caution": "Some of these results are doubtful; see the notes after them.", "values": {"filled_shells": {"Ba 5p": {"electrons_per_atom": 6.0, "centre_eV": -11.4, "lower_mark_eV": -11.7, "upper_mark_eV": -10.1}, "B 2p": {"electrons_per_atom": 1.1, "centre_eV": -6.48, "lower_mark_eV": -9.2, "upper_mark_eV": -3.6}, "O 2p": {"electrons_per_atom": 5.0, "centre_eV": -4.45, "lower_mark_eV": -8.9, "upper_mark_eV": -2.0}, "Br 4p": {"electrons_per_atom": 5.7, "centre_eV": -0.55, "lower_mark_eV": -1.1, "upper_mark_eV": -0.1}}, "shares_within_0.3_eV_of_the_valence_band_top_percent": {"Br 4p": 93, "O 2p": 4, "Ba 5d": 2, "the rest": 1}, "shares_within_0.3_eV_of_the_conduction_band_bottom_percent": {"Ba 5d": 27, "B 2p": 24, "O 2p": 7, "Br 4p": 1, "the rest": 41}, "shares_of_the_highest_filled_state_percent": {"Br 4p": 92, "O 2p": 5, "Ba 5d": 2, "B 2p": 1, "the rest": 1}, "shares_of_the_lowest_empty_state_percent": {"Ba 5d": 15, "B 2p": 4, "O 2p": 1, "the rest": 80}}, "structure": {"cell": {"a": 11.688, "b": 6.669, "c": 22.548, "beta": 102.76}, "sites": [["Ba", "4e", 0, 0.1481, 0.25], ["Ba", "8f", 0.1132, 0.2808, 0.0557], ["B", "8f", 0.0244, 0.3324, 0.8093], ["B", "8f", 0.0318, 0.2211, 0.9129], ["B", "8f", 0.113, 0.4426, 0.3923], ["B", "8f", 0.1641, 0.087, 0.4276], ["B", "8f", 0.1791, 0.1779, 0.5708], ["O", "4e", 0, 0.727, 0.25], ["O", "8f", 0.0038, 0.1876, 0.8485], ["O", "8f", 0.0543, 0.4314, 0.9295], ["O", "8f", 0.0617, 0.1381, 0.5586], ["O", "8f", 0.0713, 0.4844, 0.3275], ["O", "8f", 0.0841, 0.2268, 0.4017], ["O", "8f", 0.1405, 0.1044, 0.9417], ["O", "8f", 0.2175, 0.3625, 0.5553], ["O", "8f", 0.2422, 0.469, 0.409], ["Br", "8f", 0.2252, 0.4223, 0.1943]], "relaxed_in": "r²SCAN", "starting_structure": "a measured one from the Crystallography Open Database"}, "ground_state": {"method": "r²SCAN", "program": "our DFT code", "energy_above_hull_meV_per_atom": 0, "magnetic_order": "none"}, "notes_on_the_results": {"notes": ["The highest energy at which Ba 5p holds most of the states is −11.14 eV, and the next band begins 0.60 eV above that.", "The rest of the states lies in shells that aren't named, such as most elements' outer s, or in no orbital, as between the atoms. At the conduction-band bottom it is so large that the named shells are a poor description. Most metals' empty p shells aren't projected on, so their neighbours' counts and shares take in part of that weight."]}, "run_times": {"this_property": ["Our DFT code, r²SCAN single point with density of states, 2 runs (64 atoms, 5×5×5 k-mesh, 10×10×10 k-mesh for the density of states): 11 to 12 min each on 16 vCPUs (AMD EPYC).", "Of these, the runs added for the analysis of the shells (methods run: r²SCAN) used 2.9 vCPU-hours.", "Of these, the runs added for the analysis of the band edges (methods run: r²SCAN) used 3.3 vCPU-hours.", "A calculation may also rest on runs that weren't added for it."]}}